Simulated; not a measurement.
{"formula": "KN2SO2F5", "space_group": "P2_1/m", "property": "infrared spectrum", "method": {"name": "r²SCAN+rVV10, from the harmonic vibrations at Γ and the Born charges, with the response to a field in r²SCAN", "program": "dft", "known_error": "In our tests of r²SCAN on 200 measured infrared and Raman lines of 41 crystals, half of the frequencies were within 1.6% and nine in ten within 7%, soft ones worst, but no intensity was compared with a measurement."}, "notes": ["By symmetry, the optical modes are 20Ag + 13Bg, seen in Raman spectra alone; and 12Au + 18Bu, seen in infrared spectra alone.", "Only a few kinds of bond are examined in naming a mode's motion, so it may also stretch others.", "The lines are at their harmonic, transverse frequencies, and a negative one is imaginary. Stability away from Γ wasn't calculated. Intensities are areas, averaged over directions and for a mole of the formula as it's written. A relative one has the largest as 100, and is null where symmetry forbids the line. Brackets give the direction of the field that is absorbed. Only the main shares of the kinetic energy are given.", "The remaining notes are on the crystal's structure and ground state.", "The gap in r²SCAN+rVV10 is typically 20 to 30% too narrow, by our tests."], "caution": "Some of these results are doubtful; see the notes after them.", "values": {"infrared_active_lines": 30, "strongest_line_cm-1": null, "as_calculated_for_the_unstable_structure": {"strongest_line_cm-1": 1355, "its_intensity_km_per_mol": 713, "total_intensity_km_per_mol": 3930, "highest_polar_longitudinal_frequency_cm-1": 1466, "lines": [{"frequency_cm-1": -30, "symmetry": "Bg", "relative_intensity": null, "raman_active": true, "kinetic_energy": "F 95%", "motion": "turns N₂SO₂F₅ groups"}, {"frequency_cm-1": -23, "symmetry": "Au (∥ b)", "relative_intensity": 0, "raman_active": false, "kinetic_energy": "F 97%", "motion": "turns N₂SO₂F₅ groups"}, {"frequency_cm-1": 45, "symmetry": "Bg", "relative_intensity": null, "raman_active": true, "kinetic_energy": "F 66%, K 18%", "motion": "shifts N₂SO₂F₅ groups"}, {"frequency_cm-1": 48, "symmetry": "Ag", "relative_intensity": null, "raman_active": true, "kinetic_energy": "F 69%"}, {"frequency_cm-1": 62, "symmetry": "Au (∥ b)", "relative_intensity": 1, "raman_active": false, "kinetic_energy": "F 46%, O 32%, N 17%", "motion": "turns N₂SO₂F₅ groups"}, {"frequency_cm-1": 69, "symmetry": "Bu (⊥ b)", "relative_intensity": 0, "raman_active": false, "kinetic_energy": "F 46%, O 29%", "motion": "turns N₂SO₂F₅ groups"}, {"frequency_cm-1": 77, "symmetry": "Ag", "relative_intensity": null, "raman_active": true, "kinetic_energy": "F 31%, O 27%, N 19%", "motion": "shifts N₂SO₂F₅ groups"}, {"frequency_cm-1": 91, "symmetry": "Au (∥ b)", "relative_intensity": 6, "raman_active": false, "kinetic_energy": "K 77%, F 18%"}, {"frequency_cm-1": 96, "symmetry": "Ag", "relative_intensity": null, "raman_active": true, "kinetic_energy": "F 41%, O 24%", "motion": "shifts N₂SO₂F₅ groups"}, {"frequency_cm-1": 100, "symmetry": "Bg", "relative_intensity": null, "raman_active": true, "kinetic_energy": "K 79%, F 17%"}, {"frequency_cm-1": 118, "symmetry": "Bg", "relative_intensity": null, "raman_active": true, "kinetic_energy": "F 53%, N 24%, O 17%"}, {"frequency_cm-1": 133, "symmetry": "Bu (⊥ b)", "relative_intensity": 6, "raman_active": false, "kinetic_energy": "K 66%, F 22%"}, {"frequency_cm-1": 133, "symmetry": "Ag", "relative_intensity": null, "raman_active": true, "kinetic_energy": "K 73%"}, {"frequency_cm-1": 141, "symmetry": "Ag", "relative_intensity": null, "raman_active": true, "kinetic_energy": "K 93%"}, {"frequency_cm-1": 144, "symmetry": "Bu (⊥ b)", "relative_intensity": 7, "raman_active": false, "kinetic_energy": "K 79%"}, {"frequency_cm-1": 174, "symmetry": "Au (∥ b)", "relative_intensity": 0, "raman_active": false, "kinetic_energy": "F 39%, O 36%, N 21%", "motion": "bends N₂SO₂F₅ groups"}, {"frequency_cm-1": 177, "symmetry": "Bg", "relative_intensity": null, "raman_active": true, "kinetic_energy": "O 69%", "motion": "bends N₂SO₂F₅ groups"}, {"frequency_cm-1": 208, "symmetry": "Ag", "relative_intensity": null, "raman_active": true, "kinetic_energy": "F 59%, O 34%", "motion": "bends N₂SO₂F₅ groups"}, {"frequency_cm-1": 210, "symmetry": "Bu (⊥ b)", "relative_intensity": 1, "raman_active": false, "kinetic_energy": "F 58%, O 29%", "motion": "bends N₂SO₂F₅ groups"}, {"frequency_cm-1": 213, "symmetry": "Au (∥ b)", "relative_intensity": 0, "raman_active": false, "kinetic_energy": "O 91%", "motion": "bends N₂SO₂F₅ groups"}, {"frequency_cm-1": 303, "symmetry": "Bg", "relative_intensity": null, "raman_active": true, "kinetic_energy": "O 84%"}, {"frequency_cm-1": 328, "symmetry": "Bg", "relative_intensity": null, "raman_active": true, "kinetic_energy": "F 73%, N 22%", "motion": "bends N₂SO₂F₅ groups"}, {"frequency_cm-1": 329, "symmetry": "Au (∥ b)", "relative_intensity": 0, "raman_active": false, "kinetic_energy": "F 76%, N 20%", "motion": "bends N₂SO₂F₅ groups"}, {"frequency_cm-1": 334, "symmetry": "Bu (⊥ b)", "relative_intensity": 0, "raman_active": false, "kinetic_energy": "O 45%, F 36%, N 16%", "motion": "bends N₂SO₂F₅ groups"}, {"frequency_cm-1": 335, "symmetry": "Ag", "relative_intensity": null, "raman_active": true, "kinetic_energy": "O 46%, F 35%, N 16%", "motion": "bends N₂SO₂F₅ groups"}, {"frequency_cm-1": 353, "symmetry": "Au (∥ b)", "relative_intensity": 0, "raman_active": false, "kinetic_energy": "F 94%", "motion": "bends N₂SO₂F₅ groups"}, {"frequency_cm-1": 354, "symmetry": "Bg", "relative_intensity": null, "raman_active": true, "kinetic_energy": "F 96%", "motion": "bends N₂SO₂F₅ groups"}, {"frequency_cm-1": 384, "symmetry": "Bu (⊥ b)", "relative_intensity": 0, "raman_active": false, "kinetic_energy": "O 49%, N 29%, F 21%", "motion": "bends N₂SO₂F₅ groups"}, {"frequency_cm-1": 387, "symmetry": "Ag", "relative_intensity": null, "raman_active": true, "kinetic_energy": "O 47%, N 28%, F 23%", "motion": "bends N₂SO₂F₅ groups"}, {"frequency_cm-1": 414, "symmetry": "Bu (⊥ b)", "relative_intensity": 0, "raman_active": false, "kinetic_energy": "F 76%", "motion": "bends N₂SO₂F₅ groups"}, {"frequency_cm-1": 416, "symmetry": "Ag", "relative_intensity": null, "raman_active": true, "kinetic_energy": "F 75%", "motion": "bends N₂SO₂F₅ groups"}, {"frequency_cm-1": 467, "symmetry": "Ag", "relative_intensity": null, "raman_active": true, "kinetic_energy": "F 98%", "motion": "bends N₂SO₂F₅ groups"}, {"frequency_cm-1": 467, "symmetry": "Bu (⊥ b)", "relative_intensity": 0, "raman_active": false, "kinetic_energy": "F 98%", "motion": "bends N₂SO₂F₅ groups"}, {"frequency_cm-1": 489, "symmetry": "Au (∥ b)", "relative_intensity": 0, "raman_active": false, "kinetic_energy": "F 61%, N 36%", "motion": "bends N₂SO₂F₅ groups"}, {"frequency_cm-1": 491, "symmetry": "Bg", "relative_intensity": null, "raman_active": true, "kinetic_energy": "F 62%, N 35%", "motion": "bends N₂SO₂F₅ groups"}, {"frequency_cm-1": 548, "symmetry": "Au (∥ b)", "relative_intensity": 0, "raman_active": false, "kinetic_energy": "F 100%", "motion": "stretches S–F antisymmetrically"}, {"frequency_cm-1": 550, "symmetry": "Bg", "relative_intensity": null, "raman_active": true, "kinetic_energy": "F 99%", "motion": "stretches S–F antisymmetrically"}, {"frequency_cm-1": 559, "symmetry": "Bu (⊥ b)", "relative_intensity": 4, "raman_active": false, "kinetic_energy": "F 90%", "motion": "bends N₂SO₂F₅ groups"}, {"frequency_cm-1": 559, "symmetry": "Ag", "relative_intensity": null, "raman_active": true, "kinetic_energy": "F 90%", "motion": "bends N₂SO₂F₅ groups"}, {"frequency_cm-1": 571, "symmetry": "Au (∥ b)", "relative_intensity": 2, "raman_active": false, "kinetic_energy": "F 85%", "motion": "bends N₂SO₂F₅ groups"}, {"frequency_cm-1": 572, "symmetry": "Bg", "relative_intensity": null, "raman_active": true, "kinetic_energy": "F 86%", "motion": "bends N₂SO₂F₅ groups"}, {"frequency_cm-1": 572, "symmetry": "Bu (⊥ b)", "relative_intensity": 28, "raman_active": false, "kinetic_energy": "F 82%, S 17%", "motion": "bends N₂SO₂F₅ groups"}, {"frequency_cm-1": 575, "symmetry": "Ag", "relative_intensity": null, "raman_active": true, "kinetic_energy": "F 96%", "motion": "stretches S–F antisymmetrically"}, {"frequency_cm-1": 642, "symmetry": "Ag", "relative_intensity": null, "raman_active": true, "kinetic_energy": "F 81%, S 17%"}, {"frequency_cm-1": 643, "symmetry": "Bu (⊥ b)", "relative_intensity": 12, "raman_active": false, "kinetic_energy": "F 83%", "motion": "stretches S–F"}, {"frequency_cm-1": 748, "symmetry": "Bu (⊥ b)", "relative_intensity": 67, "raman_active": false, "kinetic_energy": "F 40%, S 26%, O 19%", "motion": "stretches S–F"}, {"frequency_cm-1": 762, "symmetry": "Ag", "relative_intensity": null, "raman_active": true, "kinetic_energy": "O 59%, N 29%", "motion": "bends N₂SO₂F₅ groups"}, {"frequency_cm-1": 763, "symmetry": "Bu (⊥ b)", "relative_intensity": 41, "raman_active": false, "kinetic_energy": "O 28%, F 27%, S 26%"}, {"frequency_cm-1": 769, "symmetry": "Au (∥ b)", "relative_intensity": 0, "raman_active": false, "kinetic_energy": "N 74%, O 16%", "motion": "bends N₂SO₂F₅ groups"}, {"frequency_cm-1": 772, "symmetry": "Ag", "relative_intensity": null, "raman_active": true, "kinetic_energy": "S 35%, F 34%, N 21%", "motion": "stretches S–F antisymmetrically"}, {"frequency_cm-1": 775, "symmetry": "Bg", "relative_intensity": null, "raman_active": true, "kinetic_energy": "N 82%, O 15%", "motion": "bends N₂SO₂F₅ groups"}, {"frequency_cm-1": 784, "symmetry": "Au (∥ b)", "relative_intensity": 99, "raman_active": false, "kinetic_energy": "S 59%, F 31%", "motion": "stretches S–F antisymmetrically"}, {"frequency_cm-1": 792, "symmetry": "Bu (⊥ b)", "relative_intensity": 81, "raman_active": false, "kinetic_energy": "S 42%, O 25%, F 22%", "motion": "stretches S–F antisymmetrically"}, {"frequency_cm-1": 796, "symmetry": "Bg", "relative_intensity": null, "raman_active": true, "kinetic_energy": "S 64%, F 33%", "motion": "stretches S–F antisymmetrically"}, {"frequency_cm-1": 824, "symmetry": "Ag", "relative_intensity": null, "raman_active": true, "kinetic_energy": "S 42%, N 28%"}, {"frequency_cm-1": 827, "symmetry": "Bu (⊥ b)", "relative_intensity": 18, "raman_active": false, "kinetic_energy": "N 60%, O 20%, S 17%"}, {"frequency_cm-1": 844, "symmetry": "Ag", "relative_intensity": null, "raman_active": true, "kinetic_energy": "S 42%, N 24%, F 24%", "motion": "stretches S–F"}, {"frequency_cm-1": 1096, "symmetry": "Ag", "relative_intensity": null, "raman_active": true, "kinetic_energy": "N 50%, O 48%", "motion": "stretches N–N"}, {"frequency_cm-1": 1096, "symmetry": "Bu (⊥ b)", "relative_intensity": 3, "raman_active": false, "kinetic_energy": "N 50%, O 48%", "motion": "stretches N–N"}, {"frequency_cm-1": 1352, "symmetry": "Ag", "relative_intensity": null, "raman_active": true, "kinetic_energy": "N 80%, O 19%", "motion": "stretches N–O symmetrically"}, {"frequency_cm-1": 1355, "symmetry": "Bu (⊥ b)", "relative_intensity": 100, "raman_active": false, "kinetic_energy": "N 80%, O 18%", "motion": "stretches N–O symmetrically"}, {"frequency_cm-1": 1411, "symmetry": "Ag", "relative_intensity": null, "raman_active": true, "kinetic_energy": "N 72%, O 28%", "motion": "stretches N–O antisymmetrically"}, {"frequency_cm-1": 1435, "symmetry": "Bu (⊥ b)", "relative_intensity": 71, "raman_active": false, "kinetic_energy": "N 70%, O 29%", "motion": "stretches N–O antisymmetrically"}]}}, "structure": {"cell": {"a": 5.091, "b": 5.287, "c": 10.544, "beta": 101.68}, "sites": [["K", "2e", 0.0386, 0.25, 0.1545], ["N", "2e", 0.297, 0.25, 0.8305], ["N", "2e", 0.515, 0.25, 0.9227], ["S", "2e", 0.3283, 0.25, 0.6729], ["O", "2e", 0.4705, 0.25, 0.0352], ["O", "2e", 0.7504, 0.25, 0.9053], ["F", "2e", 0.3313, 0.25, 0.5224], ["F", "4f", 0.0993, 0.0368, 0.643], ["F", "4f", 0.4471, 0.5318, 0.3118]], "relaxed_in": "r²SCAN+rVV10", "starting_structure": "a measured one from the Crystallography Open Database"}, "ground_state": {"method": "r²SCAN+rVV10", "program": "dft", "energy_above_hull_meV_per_atom": 296, "magnetic_order": "none"}, "notes_on_the_results": {"notes": ["The second strongest line, at 784 cm⁻¹, is 99% as strong as the strongest, so a small error could make them change places. No line or strength counts as a value, since the structure is unstable.", "The Born charges, as means over directions and each element's atoms, are 1.22 for K, 0.35 for N, 4.17 for S, −0.98 for O and −0.83 for F. A line's dipole needn't follow from the mean Born charges, since their principal values run from −1.70 to 2.68 for N, from −1.81 to −0.44 for O and from −1.44 to −0.40 for F.", "An imaginary frequency means that in r²SCAN+rVV10 the crystal would distort along that vibration. Moving the atoms along the vibration at 30i cm⁻¹ would lower the space group to P-1."]}, "run_times": {"this_property": ["r²SCAN+rVV10 finite-difference Γ-point phonons with their ground state (22 atoms, 36 k-points): 3.9 min on 16 vCPUs (Intel Xeon).", "r²SCAN DFPT permittivity and Born charges with their ground state (22 atoms, 36 k-points, further k-points of its own for the field's response): 23 s on 16 vCPUs (AMD EPYC).", "Together these used 69 vCPU-minutes."]}}